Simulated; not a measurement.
{"formula": "Cr2(SO4)3", "space_group": "R-3", "property": "magnetic order and moments", "units": {"net spin moment": "μB per formula unit", "spin moment of Cr": "μB"}, "notes": ["An atom's calculated moment is the spin within a sphere whose radius is about 0.4 of its shortest bond. That isn't what is measured: in an ionic crystal it leaves out part of the ion's spin, a tenth in one test. So no difference from a measured moment is worked out.", "The measured volume is a single paper's, mostly at room temperature, and other papers' can differ from it by 1 or 2%.", "A ground state's magnetic order is among collinear orders.", "A ground state's net spin moment is of the spins alone.", "A ground state's spin moment of Cr is of the spin within an atomic sphere.", "A hybrid's magnetic order is among a few collinear orders from r²SCAN's search.", "The starting structure is a measured one from the Crystallography Open Database, with 34 atoms in the primitive cell.", "The ground states with a U are in r²SCAN+U (U = 1 eV on Cr) and PBE+U (U = 2.8 eV on Cr).", "Each ground state has the lowest of a few collinear magnetic orders, which needn't be the real crystal's.", "A method without structure_from relaxed the crystal itself. Its time sums all of its runs on this crystal, with any search of magnetic orders. A method with structure_from starts from that ground state, whose runs its time leaves out, and so does one with relaxed_again_from, which then relaxes the crystal by its own method. Runs on elements and free atoms, which many crystals share, are mostly left out too. Machines differ, so like runs' times can differ severalfold. K-points are counted before symmetry."], "caution": "Some of these results are doubtful; see the notes after them.", "calculated": {"the local density approximation": [{"method": "LDA", "program": "our DFT code", "qualified_as": {"net spin moment": "in its own antiferromagnetic order"}, "values": {"magnetic order": "antiferromagnetic", "net spin moment": 0.0, "spin moment of Cr": 2.27}, "volume_above_measured_percent": -3.4, "vCPU_hours": 1.7, "longest_run": "Our DFT code, LDA single point (34 atoms, 100 k-points, spin-polarised): 62 s on 16 vCPUs (Intel Xeon)"}], "GGAs": [{"method": "AM05", "program": "VASP 6.6.1", "qualified_as": {"net spin moment": "in its own antiferromagnetic order"}, "values": {"magnetic order": "antiferromagnetic", "net spin moment": 0.0, "spin moment of Cr": 2.35}, "volume_above_measured_percent": 2.1}, {"method": "BLYP", "program": "our DFT code", "qualified_as": {"net spin moment": "in its own antiferromagnetic order"}, "values": {"magnetic order": "antiferromagnetic", "net spin moment": 0.0, "spin moment of Cr": 2.39}, "volume_above_measured_percent": 8.1, "vCPU_hours": 1.4, "longest_run": "Our DFT code, BLYP single point with band energies (34 atoms, 98 k-points, bands at 45 k-points, spin-polarised): 55 s on 16 vCPUs (Intel Xeon)"}, {"method": "PBE", "program": "VASP 6.6.1", "qualified_as": {"net spin moment": "in its own antiferromagnetic order"}, "values": {"magnetic order": "antiferromagnetic", "net spin moment": 0.0, "spin moment of Cr": 2.38}, "volume_above_measured_percent": 4.5}, {"method": "PBE", "program": "our DFT code", "qualified_as": {"net spin moment": "in its own antiferromagnetic order"}, "values": {"magnetic order": "antiferromagnetic", "net spin moment": 0.0, "spin moment of Cr": 2.38}, "volume_above_measured_percent": 4.6, "vCPU_hours": 1.2, "longest_run": "Our DFT code, PBE single point with band energies (34 atoms, 98 k-points, bands at 44 k-points, spin-polarised): 54 s on 16 vCPUs (AMD EPYC)"}, {"method": "PBEsol", "program": "our DFT code", "qualified_as": {"net spin moment": "in its own antiferromagnetic order"}, "values": {"magnetic order": "antiferromagnetic", "net spin moment": 0.0, "spin moment of Cr": 2.33}, "volume_above_measured_percent": 0.6, "vCPU_hours": 1.5, "longest_run": "Our DFT code, PBEsol single point with band energies (34 atoms, 100 k-points, bands at 45 k-points, spin-polarised): 2.5 min on 16 vCPUs (AMD EPYC)"}, {"method": "PBEsol", "program": "VASP 6.6.1", "qualified_as": {"net spin moment": "in its own antiferromagnetic order"}, "values": {"magnetic order": "antiferromagnetic", "net spin moment": 0.0, "spin moment of Cr": 2.33}, "volume_above_measured_percent": 0.6}, {"method": "revPBE", "program": "our DFT code", "qualified_as": {"net spin moment": "in its own antiferromagnetic order"}, "values": {"magnetic order": "antiferromagnetic", "net spin moment": 0.0, "spin moment of Cr": 2.42}, "volume_above_measured_percent": 7.9, "vCPU_hours": 1.4, "longest_run": "Our DFT code, revPBE single point with band energies (34 atoms, 98 k-points, bands at 44 k-points, spin-polarised): 81 s on 16 vCPUs (Intel Xeon)"}, {"method": "RPBE", "program": "our DFT code", "qualified_as": {"net spin moment": "in its own antiferromagnetic order"}, "values": {"magnetic order": "antiferromagnetic", "net spin moment": 0.0, "spin moment of Cr": 2.43}, "volume_above_measured_percent": 8.7, "vCPU_hours": 1.6, "longest_run": "Our DFT code, RPBE single point with band energies (34 atoms, 98 k-points, bands at 44 k-points, spin-polarised): 1.9 min on 16 vCPUs (Intel Xeon)"}], "GGAs with dispersion forces": [{"method": "BEEF-vdW", "program": "VASP 6.6.1", "qualified_as": {"net spin moment": "in its own antiferromagnetic order"}, "values": {"magnetic order": "antiferromagnetic", "net spin moment": 0.0, "spin moment of Cr": 2.45}, "volume_above_measured_percent": 4.5}, {"method": "optB86b-vdW", "program": "VASP 6.6.1", "qualified_as": {"net spin moment": "in its own antiferromagnetic order"}, "values": {"magnetic order": "antiferromagnetic", "net spin moment": 0.0, "spin moment of Cr": 2.37}, "volume_above_measured_percent": 0.4}, {"method": "optB88-vdW", "program": "VASP 6.6.1", "qualified_as": {"net spin moment": "in its own antiferromagnetic order"}, "values": {"magnetic order": "antiferromagnetic", "net spin moment": 0.0, "spin moment of Cr": 2.37}, "volume_above_measured_percent": 0.9}, {"method": "PBE+D3", "program": "our DFT code", "qualified_as": {"net spin moment": "in its own antiferromagnetic order"}, "caution": "Some of these results are doubtful; see the notes after them.", "values": {"magnetic order": "antiferromagnetic", "net spin moment": 0.0, "spin moment of Cr": 2.4}, "volume_above_measured_percent": 4.4, "vCPU_hours": 1.9, "longest_run": "Our DFT code, PBE+D3 single point with band energies (34 atoms, 98 k-points, bands at 59 k-points, spin-polarised): 2.2 min on 16 vCPUs (Intel Xeon)"}, {"method": "rev-vdW-DF2", "program": "VASP 6.6.1", "qualified_as": {"net spin moment": "in its own antiferromagnetic order"}, "values": {"magnetic order": "antiferromagnetic", "net spin moment": 0.0, "spin moment of Cr": 2.37}, "volume_above_measured_percent": 0.8}, {"method": "revPBE+D3", "program": "our DFT code", "qualified_as": {"net spin moment": "in its own antiferromagnetic order"}, "caution": "Some of these results are doubtful; see the notes after them.", "values": {"magnetic order": "antiferromagnetic", "net spin moment": 0.0, "spin moment of Cr": 2.42}, "volume_above_measured_percent": 3.9, "vCPU_hours": 1.6, "longest_run": "Our DFT code, revPBE+D3 single point with band energies (34 atoms, 98 k-points, bands at 45 k-points, spin-polarised): 89 s on 16 vCPUs (Intel Xeon)"}, {"method": "rVV10", "program": "VASP 6.6.1", "qualified_as": {"net spin moment": "in its own antiferromagnetic order"}, "values": {"magnetic order": "antiferromagnetic", "net spin moment": 0.0, "spin moment of Cr": 2.35}, "volume_above_measured_percent": 2.2}, {"method": "vdW-DF-cx", "program": "VASP 6.6.1", "qualified_as": {"net spin moment": "in its own antiferromagnetic order"}, "values": {"magnetic order": "antiferromagnetic", "net spin moment": 0.0, "spin moment of Cr": 2.37}, "volume_above_measured_percent": 0.1}, {"method": "vdW-DF2", "program": "VASP 6.6.1", "qualified_as": {"net spin moment": "in its own antiferromagnetic order"}, "values": {"magnetic order": "antiferromagnetic", "net spin moment": 0.0, "spin moment of Cr": 2.4}, "volume_above_measured_percent": 6.3}, {"method": "vdW-DF3-opt2", "program": "VASP 6.6.1", "qualified_as": {"net spin moment": "in its own antiferromagnetic order"}, "values": {"magnetic order": "antiferromagnetic", "net spin moment": 0.0, "spin moment of Cr": 2.36}, "volume_above_measured_percent": 0.2}], "meta-GGAs": [{"method": "LAK", "program": "VASP 6.6.1", "qualified_as": {"net spin moment": "in its own antiferromagnetic order"}, "values": {"magnetic order": "antiferromagnetic", "net spin moment": 0.0, "spin moment of Cr": 2.44}, "volume_above_measured_percent": 1.5}, {"method": "MS2", "program": "VASP 6.6.1", "qualified_as": {"net spin moment": "in its own antiferromagnetic order"}, "values": {"magnetic order": "antiferromagnetic", "net spin moment": 0.0, "spin moment of Cr": 2.38}, "volume_above_measured_percent": 0.9}, {"method": "revTPSS", "program": "VASP 6.6.1", "qualified_as": {"net spin moment": "in its own antiferromagnetic order"}, "values": {"magnetic order": "antiferromagnetic", "net spin moment": 0.0, "spin moment of Cr": 2.37}, "volume_above_measured_percent": 2.9}, {"method": "r²SCAN", "program": "our DFT code", "qualified_as": {"net spin moment": "in its own antiferromagnetic order"}, "values": {"magnetic order": "antiferromagnetic", "net spin moment": 0.0, "spin moment of Cr": 2.41}, "volume_above_measured_percent": 0.9, "vCPU_hours": 1.6, "longest_run": "Our DFT code, r²SCAN single point with band energies (34 atoms, 98 k-points, bands at 44 k-points, spin-polarised): 60 s on 16 vCPUs (Intel Xeon)"}, {"method": "r²SCAN", "program": "VASP 6.6.1", "qualified_as": {"net spin moment": "in its own antiferromagnetic order"}, "values": {"magnetic order": "antiferromagnetic", "net spin moment": 0.0, "spin moment of Cr": 2.41}, "volume_above_measured_percent": 0.6}, {"method": "r²SCAN", "program": "ABINIT 10.8.3", "qualified_as": {"magnetic order": "undecided"}, "values": {"magnetic order": "ferromagnetic", "net spin moment": 6.0, "spin moment of Cr": 2.41}, "volume_above_measured_percent": 0.9}, {"method": "r²SCAN+D3", "program": "our DFT code", "qualified_as": {"net spin moment": "in its own antiferromagnetic order"}, "caution": "Some of these results are doubtful; see the notes after them.", "values": {"magnetic order": "antiferromagnetic", "net spin moment": 0.0, "spin moment of Cr": 2.44}, "volume_above_measured_percent": 1.7, "vCPU_hours": 2.1, "longest_run": "Our DFT code, r²SCAN+D3 single point with band energies (34 atoms, 98 k-points, bands at 45 k-points, spin-polarised): 2.5 min on 16 vCPUs (Intel Xeon)"}, {"method": "r²SCAN+D4", "program": "our DFT code", "qualified_as": {"net spin moment": "in its own antiferromagnetic order"}, "values": {"magnetic order": "antiferromagnetic", "net spin moment": 0.0, "spin moment of Cr": 2.41}, "volume_above_measured_percent": -0.5, "vCPU_hours": 1.7, "longest_run": "Our DFT code, r²SCAN+D4 relaxation (34 atoms, 25 k-points, spin-polarised, 7 steps): 45 s on 16 vCPUs (AMD EPYC)"}, {"method": "r²SCAN+rVV10", "program": "our DFT code", "qualified_as": {"net spin moment": "in its own antiferromagnetic order"}, "values": {"magnetic order": "antiferromagnetic", "net spin moment": 0.0, "spin moment of Cr": 2.4}, "volume_above_measured_percent": -0.9, "vCPU_hours": 1.7, "longest_run": "Our DFT code, r²SCAN+rVV10 single point with band energies (34 atoms, 100 k-points, bands at 45 k-points, spin-polarised): 41 s on 16 vCPUs (AMD EPYC)"}, {"method": "SCAN", "program": "VASP 6.6.1", "qualified_as": {"net spin moment": "in its own antiferromagnetic order"}, "values": {"magnetic order": "antiferromagnetic", "net spin moment": 0.0, "spin moment of Cr": 2.39}, "volume_above_measured_percent": 0.0}], "functionals with a Hubbard U": [{"method": "PBE+U", "program": "our DFT code", "qualified_as": {"net spin moment": "in its own antiferromagnetic order"}, "values": {"magnetic order": "antiferromagnetic", "net spin moment": 0.0, "spin moment of Cr": 2.46}, "volume_above_measured_percent": 5.2, "vCPU_hours": 2.3, "longest_run": "Our DFT code, PBE+U single point with band energies (34 atoms, 98 k-points, bands at 59 k-points, spin-polarised): 2.2 min on 16 vCPUs (Intel Xeon)"}, {"method": "r²SCAN+U", "program": "our DFT code", "qualified_as": {"net spin moment": "in its own antiferromagnetic order"}, "values": {"magnetic order": "antiferromagnetic", "net spin moment": 0.0, "spin moment of Cr": 2.43}, "volume_above_measured_percent": 1.1, "vCPU_hours": 1.9, "longest_run": "Our DFT code, r²SCAN+U single point with band energies (34 atoms, 98 k-points, bands at 59 k-points, spin-polarised): 65 s on 16 vCPUs (AMD EPYC)"}], "hybrid functionals": [{"method": "B3LYP", "program": "our DFT code", "qualified_as": {"net spin moment": "in its own antiferromagnetic order"}, "values": {"magnetic order": "antiferromagnetic", "net spin moment": 0.0, "spin moment of Cr": 2.44}, "volume_above_measured_percent": 4.9, "vCPU_hours": 7.7, "longest_run": "Our DFT code, B3LYP relaxation (34 atoms, 16 k-points, spin-polarised, 7 steps): 9.9 min on 16 vCPUs (AMD EPYC)"}, {"method": "HSE06", "program": "our DFT code", "qualified_as": {"net spin moment": "in its own antiferromagnetic order"}, "values": {"magnetic order": "antiferromagnetic", "net spin moment": 0.0, "spin moment of Cr": 2.44}, "volume_above_measured_percent": 2.2, "vCPU_hours": 6.0, "longest_run": "Our DFT code, HSE06 single point (34 atoms, 16 k-points, spin-polarised): 3.8 min on 16 vCPUs (Intel Xeon)"}, {"method": "HSE06+D3", "program": "our DFT code", "qualified_as": {"net spin moment": "in its own antiferromagnetic order"}, "caution": "Some of these results are doubtful; see the notes after them.", "values": {"magnetic order": "antiferromagnetic", "net spin moment": 0.0, "spin moment of Cr": 2.44}, "volume_above_measured_percent": -0.7, "vCPU_hours": 5.1, "longest_run": "Our DFT code, HSE06+D3 relaxation (34 atoms, 16 k-points, spin-polarised, 6 steps): 2.8 min on 16 vCPUs (AMD EPYC)"}, {"method": "HSEsol", "program": "our DFT code", "qualified_as": {"net spin moment": "in its own antiferromagnetic order"}, "values": {"magnetic order": "antiferromagnetic", "net spin moment": 0.0, "spin moment of Cr": 2.41}, "volume_above_measured_percent": -0.6, "vCPU_hours": 13, "longest_run": "Our DFT code, HSEsol relaxation (34 atoms, 16 k-points, spin-polarised, 8 steps): 20 min on 16 vCPUs (Intel Xeon)"}, {"method": "PBE0", "program": "our DFT code", "qualified_as": {"net spin moment": "in its own antiferromagnetic order"}, "values": {"magnetic order": "antiferromagnetic", "net spin moment": 0.0, "spin moment of Cr": 2.44}, "volume_above_measured_percent": 2.1, "vCPU_hours": 5.8, "longest_run": "Our DFT code, PBE0 single point with band energies (34 atoms, 16 k-points, bands at 2 k-points, spin-polarised): 3.8 min on 16 vCPUs (AMD EPYC)"}, {"method": "r²SCAN0", "program": "our DFT code", "qualified_as": {"net spin moment": "in its own antiferromagnetic order"}, "values": {"magnetic order": "antiferromagnetic", "net spin moment": 0.0, "spin moment of Cr": 2.46}, "volume_above_measured_percent": 0.0, "vCPU_hours": 7.1, "longest_run": "Our DFT code, r²SCAN0 relaxation (34 atoms, 16 k-points, spin-polarised, 6 steps): 7.5 min on 16 vCPUs (Intel Xeon)"}, {"method": "r²SCANh", "program": "our DFT code", "qualified_as": {"net spin moment": "in its own antiferromagnetic order"}, "values": {"magnetic order": "antiferromagnetic", "net spin moment": 0.0, "spin moment of Cr": 2.43}, "volume_above_measured_percent": 0.5, "vCPU_hours": 5.3, "longest_run": "Our DFT code, r²SCANh relaxation (34 atoms, 16 k-points, spin-polarised, 6 steps): 3.7 min on 16 vCPUs (AMD EPYC)"}]}, "without_a_value": [{"methods": ["r²SCAN-L in VASP"], "why": "Our set-up doesn't run it."}, {"methods": ["OFR2 in VASP"], "why": "Our set-up doesn't run it."}], "notes_on_the_results": {"notes_on_several_methods": [{"methods": ["PBE+D3", "revPBE+D3", "r²SCAN+D3", "HSE06+D3"], "note": "D3's coefficients change steeply with this crystal's size, which may have given it a false cell, energy, modulus or magnetic order."}]}}